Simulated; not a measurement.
{"formula": "Mg2ZnSn2", "space_group": "Ibam", "property": "optical response and colour of a metal", "method": {"name": "r²SCAN", "program": "dft", "known_error": "In our tests on 21 metals, its reflectance near 633 nm missed the measured one by 4 percentage points in the median, but by 19 to 28 in copper, TiN and AuAl₂, and in an earlier test by 38 in VN."}, "notes": ["The spectrum is that of independent particles, without local fields or spin–orbit coupling. The free electrons' damping isn't calculated, but taken as 0.1 eV. The transitions between bands are smeared by 0.1 eV, and their lifetimes, which would smooth peaks and dips, are left out.", "A reflectance is a flat surface's at normal incidence, and the colour is that of its mirror reflection in daylight. They and ε are means over polarisations. The film is free-standing and has that mean ε, and the sunlight is AM1.5G. The sphere is far smaller than the wavelength, and a value for a range is a mean over photon energy. The dip is the lowest clear local minimum from 390 to 750 nm, and its place is only rough.", "The lowest plasmon is taken as the first energy at which ε₁ rises through zero with an ε₂ under 2, or under 5 if that zero is sharp. The strongest peak of energy loss can lie far higher. Over 8 eV ε₁ often grazes zero, so the plasmon can be many eV wide, and another zero could have counted. Its energy hasn't been tested against measurement.", "The remaining notes are on the crystal's structure and ground state.", "r²SCAN puts grey tin, the reference for Sn, about 0.1 eV per atom too far below white tin, the metal (against the real difference in Mehl et al., arXiv:2010.07168). So a metal's formation energy can be about 0.1 eV too high for each Sn atom, as our fit to measured intermetallics also finds, with a wide scatter. That changes its energy above the hull only where elemental Sn is a competing phase."], "structure": {"cell": {"a": 6.843, "b": 11.814, "c": 5.667}, "sites": [["Mg", "8j", 0.1577, 0.4047, 0], ["Zn", "4a", 0, 0, 0.25], ["Sn", "8j", 0.228, 0.1565, 0]], "relaxed_in": "r²SCAN", "starting_structure": "a calculated one from the Alexandria database"}, "values": {"unscreened_plasma_energy_of_free_electrons_eV": 5.41, "least_unscreened_plasma_energy_over_polarisations_eV": 4.42, "polarisation_of_plasmon_and_onset": "along c", "lowest_plasmon_eV": 12.88, "interband_onset_eV": null, "reflectance_percent": {"450 nm": 72, "550 nm": 66, "633 nm": 56, "650 nm": 55}, "permittivity_at_633_nm": {"ε1": 4.4, "ε2": 26}, "dip_in_reflectance": {"wavelength_nm": 670, "reflectance_percent": 54}, "interband_ε2": {"0.5 eV": 79, "0.75 eV": 46, "1 eV": 35, "1.25 eV": 26, "1.5 eV": 23, "2 eV": 28, "3 eV": 16, "5 eV": 3.0}, "colour_CIELAB": {"L*": 84, "a*": -4, "b*": -6, "C*": 7}, "sunlight_absorbed_by_an_opaque_piece_percent": 31, "daylight_through_a_10_nm_film_percent": 12, "width_of_hyperbolic_range_eV": 0.0, "absorption_of_a_small_sphere_in_water_um2_per_um3": {"400 to 700 nm": 8.8, "700 to 1350 nm": 4.8}, "mean_interband_ε2_from_800_to_2500_nm": 38}, "ground_state": {"method": "r²SCAN", "program": "dft", "energy_above_hull_meV_per_atom": 135, "magnetic_order": "none"}, "notes_on_the_results": {"notes": ["The free electrons' plasma energy is 5.41 eV (4.4 along a, 5.7 along b and 6.0 along c). The plasmon is given for light polarised along c, where the crystal conducts best. That polarisation's ε₁ first rises through zero at 1.83 eV, but with an ε₂ of 21 that is too damped to count as a plasmon. The lowest zero that is sharp, or has little loss, is the plasmon at 12.88 eV.", "Up to 8 eV, the mean ε₂ of the transitions between bands has a local peak of 36 at 2.2 eV. For light polarised along c, the ε₂ of the transitions between bands is already over 1 at 0.3 eV, the lowest energy that is looked at, so no onset is given. A clear window, in which it stays under 1 just above the plasmon, is looked for only where the plasmon lies under 5 eV.", "At 633 nm, by axis, ε is 12 + 24i along a, −2.6 + 28i along b and 3.5 + 28i along c. Depending on the polarisation, it reflects 52% along a, 60% along b and 57% along c, a contrast of 9 points by the unrounded values.", "Between 0.5 and 5 eV, a small sphere of it in water absorbs with its most prominent peak at 1.77 eV, where its cross-section for each volume is 8.6 μm² per μm³ and ε is −3.0 + 20i for the polarisation that absorbs most. By 5 eV that cross-section has risen further, to 90. The sphere's plasmon needs ε₁ near −3.5 and a small ε₂.", "From 1.61 eV to 2.25 eV, ε₁ is negative for one polarisation and positive for another. But to count as hyperbolic it has to be larger in size than ε₂ in both, and no such range is 0.05 eV wide. Within that stretch it comes nearest at 1.79 eV, where ε is 4.5 + 19i along a, −5.3 + 24i along b and −1.9 + 20i along c."]}, "run_times": {"this_property": ["r²SCAN single point with independent-particle optics (10 atoms, 256 k-points, 127 bands, k·p interpolation between the k-points): 2.2 min on 4 vCPUs (AMD EPYC)."]}}